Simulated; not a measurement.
{"formula": "CaMn2O4", "space_group": "Pbcm", "property": "the elastic constants, and the bulk, shear and Young's moduli, in a hybrid", "method": {"name": "small strains in a hybrid, starting from the crystal as relaxed in r²SCAN0", "program": "dft", "run_in": "r²SCAN0", "as_run": ["The DFT code strained the relaxed crystal in r²SCAN0. Its stresses aren't corrected for its coarse k-mesh, since we make no such correction for a magnetic insulator."], "by_quantity": ["bulk modulus: r²SCAN0, Hill's mean"], "in_general": "The crystal is strained slightly along each independent direction, in the hybrid that relaxed it and its own magnetic order. Each cell's atoms are relaxed on a coarse k-mesh, and r²SCAN's change of stress on a fine one corrects for that, except in a magnetic or correlated insulator, or where a strain nearly closes r²SCAN's gap. The moduli are Hill's means at 0 K. The DFT code relaxes the crystal and each strained cell's atoms, and gives the stresses. Our own scripts combine them and fit the constants."}, "notes": ["The DFT code strained the relaxed crystal in r²SCAN0. Its stresses aren't corrected for its coarse k-mesh, since we make no such correction for a magnetic insulator."], "values": {"bulk_modulus_in_GPa": 138, "shear_modulus_in_GPa": 88, "Young's_modulus_in_GPa": 217}, "structure": {"cell": {"a": 3.139, "b": 9.929, "c": 9.636}, "sites": [["Ca", "4d", 0.1814, 0.1481, 0.25], ["Mn", "8e", 0.2972, 0.612, 0.5684], ["O", "4c", 0.0896, 0.25, 0], ["O", "4d", 0.309, 0.8168, 0.25], ["O", "8e", 0.301, 0.5271, 0.1072]], "relaxed_in": "r²SCAN0", "starting_structure": "a measured one from the Crystallography Open Database"}, "notes_on_the_results": {"notes": ["Elastic constants in GPa (atoms relaxed under strains of about 1%, x along a and y in the plane of a and b): C₁₁ = 218, C₁₂ = 58.9, C₁₃ = 64.6, C₂₂ = 244, C₂₃ = 113, C₃₃ = 343, C₄₄ = 109, C₅₅ = 71.4, C₆₆ = 78.2.", "A polycrystal, by Hill's mean: bulk modulus 138 GPa, shear modulus 87.9 GPa, Young's modulus 217 GPa, Poisson's ratio 0.24."]}, "run_times": {"this_calculation": ["r²SCAN0 relaxation in a fixed cell for the elastic constants, 7 runs (56 atoms, 8 k-points, spin-polarised): from 67 s (5 steps) to 3.4 min (3 steps) on 32 vCPUs, summing to 15 min."]}}